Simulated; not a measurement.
{"property": "XPS core-level shifts at a defect", "host": "wurtzite AlN", "formula": "AlN", "space_group": "P6_3mc", "defect": "Ir on a site of Al", "symbol": "Ir_Al(+2)", "charge": 2, "series": ["Core-level shifts of the host's atoms around a guest on a site of Al in wurtzite AlN"], "method": "Every value is calculated by DFT, and not measured, in the plane-wave PAW program VASP 6.6.1. The cell has 160 sites, on a lattice from r²SCAN in our DFT code, with one mean-value k-point, a cutoff of 410 eV and the PAW files Al_GW, Ir and N. The start is the lowest state of this charge in an earlier search of many sites, shapes and spins, in r²SCAN and HSE06. Its relaxation is in the meta-GGA r²SCAN, as a closed shell. That state's bonds, charges and core levels are used to choose at most three atoms, within 5.5 Å of the defect. On that structure, r²SCAN, the screened hybrid HSE06 and the GGA PBEsol give each one's binding energy as the difference of two total energies (ΔSCF), without and with a whole core hole. Its electron leaves the cell, the valence electrons relax, and the atoms and the other core electrons are held. The hole has no spin, and there is no spin–orbit coupling. Such an energy holds a constant of the PAW file, so only its shift is given, from a reference in the same supercell. Our own code aligns each cell with the perfect one by its far atoms' core levels, and takes out the potential of a charged defect's images, as Kumagai and Oba's point charges (Phys. Rev. B 89, 195205) in the crystal's calculated static permittivity. Bader charges are from critic2, with the smooth valence density summed in the whole density's basins, so they can differ from all-electron ones. The warm-ups start from neutral atoms' density, which in a charged cell draws a harmless warning from VASP's mixer (BRMIX).", "definitions": "A positive shift is to a higher binding energy. It's that between two peaks of one sample, with one Fermi level, in the limit of few defects. A defect that moves the Fermi level also moves all the peaks together, which isn't counted. A charged defect's own potential is counted, with no screening by free carriers or by a nearby defect of the other sign. The initial-state part is from the Kohn–Sham core level in the ground state, and the screening part is the rest, which is negative where the electrons screen the hole better than at the reference. The final state is the one that an SCF with a closed shell reached, and there are no satellites, widths or intensities. Few atoms lie beside a dilute defect, so a shift doesn't show that its peak could be seen. A small v is a vacancy.", "lab_check": "This method missed its lab check, whose mark was a mean miss of 25%. On 36 shifts of a host's atom with one or two known bonds changed, r²SCAN's mean miss was 0.63 eV, or 56% of the measured shifts' mean size (59% in HSE06 and 52% in PBEsol). Of the 34 that were measured at 0.3 eV or more, it gave 33 the right sign and 1 almost no shift, but it gave the smaller shift of Si–H in silicon the wrong sign. All are lines of O, C, Si, Ge or As, so no metal's line was checked, and none was measured at a lone defect in a bulk crystal. They are of the same bond at a surface, at an interface or in a film, where its strain, screening and charge differ. Our shift was too large in 13 of the 14 where our defect was charged (mostly O–H), and too small in 15 of the 22 where it was neutral. On 6 shifts between two forms of a guest, mostly in heavily doped or implanted samples, r²SCAN's mean miss was 2.55 eV (89%), with every sign right. Most of that miss is from two shifts in SiO₂ between forms of opposite charge, which it made about 2.5 times too large.", "known_error": "In our tests in r²SCAN, a cell about twice as large moved 35 shifts at 16 charged defects by a mean 0.02 eV (1.5% of their mean size) and at most 0.08, and 12 shifts at 6 neutral ones by a mean 0.04 eV (6%) and at most 0.15, at a deep defect in silicon. A cutoff of 600 eV with harder PAW files for the light elements moved 20 shifts by a mean 0.01 eV (0.7%). Like atoms' core levels in the perfect cells differ by up to 0.04 eV, and mostly by under 0.01, so a shift of under 0.1 eV means little. Searching 47 defects again, with three times the random moves, found a state that was over 0.1 eV lower at 5 of their 154 stable charges (3%), all in oxides.", "notes": ["Ir's own line isn't given, as this defect is the reference for Ir's other forms in this crystal.", "In our tests on a few gas molecules, the frozen core of this PAW file for Al put two Al 2p shifts a mean 0.15 eV (12%) off all-electron ΔSCF's in PySCF."], "lines": [{"line": "N 1s", "atom": "N2", "which": "the N whose bonds the defect changes most, or one of several such, which is on or near a site of its own, 1.9 Å from the nearest part of the defect", "neighbours_in_r²SCAN": "1 Ir at 1.93 Å and 3 Al at 1.95 Å", "Bader_charge_in_r²SCAN_e": -1.76, "against": "the line of N in the perfect crystal", "shift_eV": {"r²SCAN": 2.14, "HSE06": 2.25, "PBEsol": 2.06}, "agreement_between_methods": "The three methods agree on the sign. They span 0.19 eV, or 9% of their mean size.", "parts_in_r²SCAN_eV": {"initial_state": 2.82, "screening": -0.68}, "alignment_and_images_included_in_r²SCAN_eV": 0.83, "reference_sites_in_r²SCAN": [{"neighbours": "4 Al at 1.89 to 1.90 Å", "Bader_charge_e": -2.4}]}, {"line": "Al 2p", "atom": "Al9", "which": "of the Al at and around the defect, the one with the largest initial-state shift, which is on or near a site of its own, 3.0 Å from the nearest part of the defect", "neighbours_in_r²SCAN": "4 N at 1.86 to 1.95 Å", "Bader_charge_in_r²SCAN_e": 2.4, "against": "the line of Al in the perfect crystal", "shift_eV": {"r²SCAN": 1.04, "HSE06": 1.07, "PBEsol": 1.0}, "agreement_between_methods": "The three methods agree on the sign. They span 0.07 eV, or 7% of their mean size.", "parts_in_r²SCAN_eV": {"initial_state": 1.09, "screening": -0.05}, "alignment_and_images_included_in_r²SCAN_eV": 0.81, "reference_sites_in_r²SCAN": [{"neighbours": "4 N at 1.89 to 1.90 Å", "Bader_charge_e": 2.4}]}], "structure_in_r²SCAN": {"shape": "One Ir lies on a 4-fold site of Al, with 4 N at 1.93 to 2.04 Å.", "largest_force_eV_per_Å": 0.02, "nearest_and_most_shifted_atoms": {"columns": "atom, x, y and z (Å from the defect's middle), Bader charge (e), and initial-state shift (eV; Al 2p and N 1s) from its own site in the perfect crystal, or for one of the defect's own atoms from its reference", "rows": ["Ir1 0.000 0.000 0.000 +1.19 –", "N2 1.635 -0.942 -0.415 -1.76 +2.82", "N3 -1.634 -0.943 -0.417 -1.76 +2.82", "N4 0.001 1.888 -0.416 -1.76 +2.81", "N5 0.001 0.000 2.039 -1.84 +2.50", "N6 0.001 -0.001 -2.774 -2.32 +1.58", "Al7 0.001 1.847 -2.365 +2.40 +1.09", "Al8 -1.599 -0.924 -2.367 +2.40 +1.09", "Al9 1.600 -0.925 -2.366 +2.40 +1.09", "Al10 -3.183 0.032 0.241 +2.40 +1.06", "Al11 3.186 0.032 0.241 +2.40 +1.06", "Al12 -1.566 -2.776 0.241 +2.40 +1.06", "Al13 1.568 -2.776 0.241 +2.40 +1.06", "Al14 -1.619 2.747 0.240 +2.40 +1.06", "Al15 1.622 2.746 0.241 +2.40 +1.06", "Al16 -1.583 -0.914 2.696 +2.40 +0.99"]}, "primitive_cell_Å": ["3.1071 0.0000 0.0000", "-1.5536 2.6908 0.0000", "0.0000 0.0000 4.9789"], "supercell_matrix": [[-4, 0, 0], [1, -2, 2], [2, 5, 0]], "nearest_image_Å": 12.4}, "run_times": ["r²SCAN relaxation in VASP, with core levels and a triplet's single point (160 atoms): 580 s on 16 vCPUs (AMD EPYC).", "r²SCAN relaxation of the perfect cell in VASP, with core levels (160 atoms): 205 s on 16 vCPUs (AMD EPYC).", "r²SCAN single point in VASP, and its Bader charges in critic2, 2 runs (160 atoms): 165 to 245 s each on 16 vCPUs (AMD EPYC).", "r²SCAN single points without a core hole and with each, in VASP, from a semilocal warm-up, 3 runs (160 atoms): 252 to 757 s each on 16 vCPUs (AMD EPYC).", "HSE06 single point without a core hole, in VASP, from a semilocal warm-up, 2 runs (160 atoms): 627 to 667 s each on 16 vCPUs (AMD EPYC, Intel Xeon).", "HSE06 single point with a core hole, in VASP, from a semilocal warm-up, 4 runs (160 atoms): 383 to 678 s each on 16 vCPUs (AMD EPYC).", "PBEsol single points without a core hole and with each, in VASP, from a semilocal warm-up, 3 runs (160 atoms): 89 to 236 s each on 16 vCPUs (AMD EPYC, Intel Xeon).", "PBEsol single point without a core hole, in VASP, from a semilocal warm-up (160 atoms): 59 s on 16 vCPUs (Intel Xeon)."]}